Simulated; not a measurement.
{"title": "A matched pair for the selective deposition of SiO₂: SiH₂(NEt₂)₂, with SiMe₃(NMe₂) as the inhibitor, on W(110) and on SiO₂", "precursor": "SiH₂(NEt₂)₂ [bis(diethylamino)silane]", "inhibitor": "SiMe₃(NMe₂) [(dimethylamino)trimethylsilane]", "co-reactant": "H₂O [water]", "series": ["Selective deposition: SiH₂(NEt₂)₂ [bis(diethylamino)silane], after SiMe₃(NMe₂) [(dimethylamino)trimethylsilane], on two surfaces. The first is each member in turn, and the second is amorphous SiO₂ with 4.1 OH per nm²", "Selective deposition: each precursor, after SiMe₃(NMe₂) [(dimethylamino)trimethylsilane], on two surfaces. The first is bare W(110), and the second is amorphous SiO₂ with 4.1 OH per nm²"], "method": "Plane-wave PAW DFT, on periodic slabs. Learned potentials quenched any glass and proposed the poses and paths, and r²SCAN+rVV10 refined the lowest, so it gives the structures, bond lengths and charges. The other functionals' energies are single points on those structures, with hybrids only where the slab has a gap. A lower pose or path may exist, and only a few sorts of first reaction were searched. On a layer those were up to three sorts at what is left of the surface, and one attack on the inhibitor.", "known_errors": "Such calculations failed our test of whether they predict a measured selectivity. A kinetic rule, which we fixed beforehand, turned their energies into a call of growth on one surface, on the other, or with no selectivity. It was right for 22 of 50 published cases (44%), where always saying “no selectivity” is right for 25. Of the 25 selective cases it got 6 and had 3 backwards, and it called 9 of the other 25 selective. Where all the functionals agreed it was right for 19 of 38. On 24 further cases it got 11, as does that same guess. This tests the slabs, the energies and that rule together, and says nothing of any one energy's accuracy. The simpler comparisons of rates that are given here weren't tested themselves, and neither they nor the methods' agreement should be read as a forecast of whether or where a film grows. Each surface is one small, ideal patch, which is taken to stay as it is. A rate is that of the most reactive site that was found, however scarce, so a face with few such sites can seem as reactive as one with many. Steps, grain boundaries, dirt, later reactions, the precursor's decomposition in the gas and the growth of nuclei are left out, so a ratio of first steps' rates isn't a film's selectivity. This method's transition states missed our check against measurements: r²SCAN+rVV10 put 18 of 19, mostly of small molecules on silicon and metals, lower against the gas than experiments do, and was off by 0.38 eV on average (76% of their mean size, or 3.7 decades in a rate at 250 °C), and rev-vdW-DF2 by 0.30 eV (59%). A second check judged r²SCAN+rVV10's mean errors by pass marks that we fixed beforehand. Its measurements are mostly of small molecules, and its desorptions mostly of weakly bound ones, near 200 K. The 55 free-energy barriers to desorption from metals were 22% off, mostly too high, which passes, but is no better than guessing one value for all (rev-vdW-DF2 was 30% off, mostly too low, and misses). Without Au and Ag r²SCAN+rVV10's error is 32%, which would miss. The 31 on bare oxides and graphite were 18% off, which passes (rev-vdW-DF2 was 29% off, and misses). The 20 prefactors of desorption were 1.5 decades off, mostly too high, which only just passes, but is no better than guessing one value for all. The 16 free-energy barriers to a first reaction on metals were 26% off, mostly too low, which misses (rev-vdW-DF2 was 26% off, mostly too low, and misses). The 14 free-energy barriers to a layer's decomposition on metals were 51% off, mostly too high, which misses, and is no better than guessing one value for all (rev-vdW-DF2 was 50% off, and misses). The worst was four times too high, in a perfect layer that left its fragments no free site, and 3 more layers gave no value. The 10 chances that a precursor reacts at a collision were 4.2 decades off, too high in 8, which misses, and is no better than guessing one value for all (rev-vdW-DF2 was 4.0 decades off, too high in 8, and misses). About half of those references are our estimates from the dose that saturates a face, whereas the calculation is for its best site. The 12 chances that H₂ or CH₄ reacts at a collision with a metal were 1.6 decades off, too high in 12, which passes (rev-vdW-DF2 was 1.0 decades off, too high in 10, and passes). The 43 full layers' densities were 27% off, which misses. On metals the outcome was right for 42 of 43 molecules that react on heating, and 18 of 27 that leave whole, which misses. Another 5 of its slowest cases hadn't ended. No rate was checked for a precursor of Mo, Ru or Hf, on a native oxide, or for any precursor on a layer. The SiO₂ slab isn't in its lowest form. The values here count from the slab as it was prepared, unless they say otherwise.", "definitions": "Energies are electronic ones, in eV, with no zero-point term. A binding energy, a top and a reaction energy count from the surface and the molecule apart, and are negative where they lie lower. A reaction's top is its highest saddle, or what stands in for one, and its products may lie higher still. Its barrier is that top above the whole molecule's bound state, as it's given. No barrier was searched between that state and the gas or a path's start, so the desorption barrier is taken as the binding's size. A reaction's values are those of the site where its path was followed, and its product may lie lower at another. A table of the fastest reaction's rates takes each method's own fastest at each temperature. But on a layer each reaction's way in from the gas was followed too, and gives the top where it's the harder step. A layer's loss counts from the intact layer, with any co-reactant apart. It's that of one of the better-held molecules, so a weaker one may go sooner, and the last ones later. A method that has no value for it is given r²SCAN+rVV10's in the fates. Those and the uptakes are a freshly dosed layer's, before any co-reactant. A star marks what is bound to the surface, and ·H a molecule or ligand that has taken up a hydrogen.", "rates": {"about": "Rates are by transition-state theory, from each named method's energies on r²SCAN+rVV10's structures, with a value for each temperature. The spread is the range of the methods' logarithms. rev-vdW-DF2 and optB88-vdW are close kin, so their agreement shows little. Gases are ideal, with their translation, rigid rotation, symmetry number and spin. Calculated vibrations are r²SCAN+rVV10's harmonic ones, of the whole molecule and of the surface's light atoms that it engages. A small imaginary one counts as real, and any under 50 cm⁻¹ is raised to that. Estimated vibrations come from a rule of ours, which turns a gas's rigid motions into soft vibrations and is fitted to calculated ones, so their prefactors are only typical ones. On 919 calculated states, most of them outside that fit, it misses the free energy's thermal part by 12% on average (about 13-fold in a rate at 280 °C), and by far more with bulky ligands, so it's shifted to match a like calculated state where there is one. For a bulky precursor that is bonded or reacting on an insulator's layer, that shift instead comes from fits of ours to how tightly its structure is held, made on about 4,000 calculated states. With each face left out in turn, they miss those states' thermal part by 5% on average (about threefold in a rate at 250 °C). They're less sure in the most crowded states, and at a top that is no saddle. On a conductor's layer the same fits are used, and are less sure, since they were made on insulators. They're corrected there by half of their mean miss on the clean face, for that precursor or else for others. Every site is taken to cover 0.2 nm², to match the calculated one, to ignore its neighbours and to trap each molecule that strikes it while it's empty. Desorption follows from that by detailed balance. “At once” marks a constant over kT/h, about 10¹³ s⁻¹, where this theory fails and no spread is given. A reaction's rate is how fast an unreacted site is converted for good, if that were its only reaction. A product can fall back until its by-product leaves, or until a further step uses it up, which is assumed to take a second. Only the time that a site spends unreacted is counted, so a rate can exceed that step's. A layer's group that leaves as a molecule counts as lost only once it's in the gas. An H atom that splits off an arriving molecule on a metal is assumed not to return. The rate includes the wait for a molecule, so it can't exceed the collisions, and methods that all reach that limit may still differ on the barrier. Tunnelling, other conformers and a weakly bound molecule's free gliding are left out, so the spread isn't the whole error. These are single steps on an ideal face, and not rates of growth.", "celsius": [150, 250, 350], "pressures_Pa": {"precursor": 10, "inhibitor": 100, "co-reactant": 100}}, "surfaces": {"W(110)": {"is": "bare W(110)", "work_function_eV": {"r²SCAN+rVV10": 4.99}}, "SiO₂": {"is": "amorphous SiO₂ with 4.1 OH per nm²", "note": "This is one patch of 1.5 nm² of one glass, whose sites differ from each other and from other patches'. It has strained small rings, and hollows about 5 Å deep.", "its_form_here": "These are the values of another form of the surface, 0.02 eV below the prepared one in r²SCAN+rVV10, to which it relaxed once a molecule was taken off.", "slab's_band_edges_from_the_vacuum_eV": {"r²SCAN+rVV10": {"highest_filled": -7.94, "lowest_empty": -1.73}, "HSE06-D3(BJ)": {"highest_filled": -8.88, "lowest_empty": -1.54}}}}, "precursor_on_the_clean_surfaces": {"W(110)": {"cell": "1.13 nm², 64 atoms before the gas, 3×3 k-points and 510 eV", "doubts": ["Some of these results are doubtful; see the notes after them."], "whole_molecule": {"held_by": "3 bonds between its Si and the face's W, 2 bonds between its H and the face's W and 1 bond between its N and the face's W", "shortest_distances_Å": {"its Si to the face's W": 2.54, "its H to the face's W": 1.81, "its N to the face's W": 2.34}, "its_most_stretched_bond": "Si–H, by 14%", "bader_charge_of_the_bound_molecule_e": -0.63, "binding_energy_eV": {"r²SCAN+rVV10": -4.07, "rev-vdW-DF2": -3.5, "optB88-vdW": -3.4, "spread": "0.67 eV (16%)"}, "vibrations": "calculated", "desorption": {"log10_prefactor_per_second_at_250_C": 20.8, "log10_rate_constant_per_second": {"r²SCAN+rVV10": [-27.4, -18.1, -11.9], "rev-vdW-DF2": [-20.7, -12.7, -7.4], "optB88-vdW": [-19.5, -11.8, -6.6], "spread": [7.9, 6.3, 5.3]}}}, "fastest_reaction_by_r²SCAN+rVV10_at_250_C": {"equation": "SiH₂(NEt₂)₂ → SiH(NEt₂)₂* + H*", "doubts": ["Some of these results are doubtful; see the notes after them."], "sort": "scission of its Si–H bond", "lengths_at_its_top_Å": {"Si–H, parting": 2.05}, "bader_charge_of_the_gas's_atoms_at_its_end_e": -0.93, "vibrations": "calculated", "log10_prefactor_per_second_at_250_C": 13.4, "notes_on_the_results": {"doubts": ["By r²SCAN+rVV10 at 250 °C its H could return within a second, so its rate holds only if that H is carried off."]}}, "other_reactions": [{"equation": "SiH₂(NEt₂)₂ → SiH₂(NEt₂)* + NEt₂*", "doubts": ["Some of these results are doubtful; see the notes after them."], "notes_on_the_results": {"doubts": ["At 250 °C its product mostly falls back.", "On its path the molecule comes near its periodic image, so the values include that contact."]}}], "notes_on_the_results": {"doubts": ["The bound molecule comes within 2.5 Å of its periodic image, so its energy includes that contact."]}}, "SiO₂": {"cell": "1.45 nm², 101 atoms before the gas, 1×1 k-points and 540 eV", "whole_molecule": {"held_by": "1 hydrogen bond between its N and the face's H", "shortest_distances_Å": {"its N to the face's H": 1.64}, "its_most_stretched_bond": "Si–N, by 3%", "bader_charge_of_the_bound_molecule_e": 0.12, "binding_energy_eV": {"r²SCAN+rVV10": -1.17, "rev-vdW-DF2": -1.11, "optB88-vdW": -1.46, "HSE06-D3(BJ)": -1.25, "ωB97M-V": -1.16, "spread": "0.35 eV (30%)"}, "vibrations": "calculated", "desorption": {"log10_prefactor_per_second_at_250_C": 19.6, "log10_rate_constant_per_second": {"r²SCAN+rVV10": [6.8, 9.2, 10.9], "rev-vdW-DF2": [7.4, 9.7, 11.3], "optB88-vdW": [3.2, 6.4, 8.5], "HSE06-D3(BJ)": [5.7, 8.4, 10.2], "ωB97M-V": [6.8, 9.3, 10.9], "spread": [4.2, 3.3, 2.8]}}}, "fastest_reaction_by_r²SCAN+rVV10_at_250_C": {"equation": "O–H* + SiH₂(NEt₂)₂ → O–SiH₂(NEt₂)* + HNEt₂", "doubts": ["Some of these results are doubtful; see the notes after them."], "sort": "exchange of its NEt₂ with the face's O–H", "lengths_at_its_top_Å": {"O–H, parting": 1.36, "H–N, forming": 1.03, "Si–O, forming": 2.29}, "reaction_energy_with_the_by_product_in_the_gas_eV": {"r²SCAN+rVV10": -0.92, "rev-vdW-DF2": -0.85, "optB88-vdW": -0.97, "HSE06-D3(BJ)": -0.94, "ωB97M-V": -0.92, "spread": "0.12 eV (13%)"}, "the_same_with_the_product_settled_to_a_lower_form_which_the_rates_do_not_use_eV": {"r²SCAN+rVV10": -1.19, "rev-vdW-DF2": -1.11, "optB88-vdW": -1.37, "HSE06-D3(BJ)": -1.25, "ωB97M-V": -1.25, "spread": "0.26 eV (22%)"}, "desorption_barrier_of_the_by_product_eV": {"r²SCAN+rVV10": 0.46, "rev-vdW-DF2": 0.42, "optB88-vdW": 0.7, "HSE06-D3(BJ)": 0.55, "ωB97M-V": 0.56, "spread": "0.28 eV (61%)"}, "vibrations": "calculated", "log10_prefactor_per_second_at_250_C": 11.1, "notes_on_the_results": {"doubts": ["An approximate top stands in for its transition state, so its rate is rough.", "Its top is a saddle that a separate search of ours found, and wasn't converged again here."]}}, "other_reactions": [{"equation": "O–H* + SiH₂(NEt₂)₂ → O–SiH(NEt₂)₂* + H₂", "r²SCAN+rVV10": {"reaction_energy_with_the_by_product_in_the_gas_eV": -1.98}}]}}, "inhibitor_on_the_clean_surfaces": {"W(110)": {"cell": "1.13 nm², 64 atoms before the gas, 3×3 k-points and 510 eV", "whole_molecule": {"held_by": "1 bond between its N and the face's W", "shortest_distances_Å": {"its N to the face's W": 2.41}, "its_most_stretched_bond": "Si–N, by 6%", "bader_charge_of_the_bound_molecule_e": -0.08, "binding_energy_eV": {"r²SCAN+rVV10": -1.38, "rev-vdW-DF2": -1.11, "optB88-vdW": -1.14, "spread": "0.27 eV (20%)"}, "vibrations": "calculated", "desorption": {"log10_prefactor_per_second_at_250_C": 19.1, "log10_rate_constant_per_second": {"r²SCAN+rVV10": [3.1, 6.2, 8.3], "rev-vdW-DF2": [6.4, 8.8, 10.5], "optB88-vdW": [6.1, 8.6, 10.2], "spread": [3.3, 2.6, 2.2]}}}, "fastest_reaction_by_r²SCAN+rVV10_at_250_C": {"equation": "SiMe₃(NMe₂) → C₅H₁₄NSi* + H*, by C–H scission", "doubts": ["Some of these results are doubtful; see the notes after them."], "sort": "scission of one of its C–H bonds", "lengths_at_its_top_Å": {"C–H, parting": 1.39}, "bader_charge_of_the_gas's_atoms_at_its_end_e": -1.13, "vibrations": "calculated", "log10_prefactor_per_second_at_250_C": 12.1, "notes_on_the_results": {"doubts": ["Its reaction energy is that of a lower form of the product, to which no way was calculated."]}}, "other_reactions": [{"equation": "SiMe₃(NMe₂) → SiMe₃* + NMe₂*", "doubts": ["Some of these results are doubtful; see the notes after them."], "notes_on_the_results": {"doubts": ["No path was found.", "On its path the molecule comes near its periodic image, so the values include that contact."]}}]}, "SiO₂": {"cell": "1.45 nm², 101 atoms before the gas, 1×1 k-points and 540 eV", "whole_molecule": {"held_by": "1 hydrogen bond between its N and the face's H", "shortest_distances_Å": {"its N to the face's H": 1.61}, "its_most_stretched_bond": "Si–N, by 3%", "bader_charge_of_the_bound_molecule_e": 0.12, "binding_energy_eV": {"r²SCAN+rVV10": -1.08, "rev-vdW-DF2": -1.06, "optB88-vdW": -1.3, "HSE06-D3(BJ)": -1.18, "ωB97M-V": -1.06, "spread": "0.24 eV (22%)"}, "vibrations": "calculated", "desorption": {"log10_prefactor_per_second_at_250_C": 18.4, "log10_rate_constant_per_second": {"r²SCAN+rVV10": [6.5, 8.8, 10.3], "rev-vdW-DF2": [6.8, 9.0, 10.5], "optB88-vdW": [4.0, 6.7, 8.6], "HSE06-D3(BJ)": [5.4, 7.9, 9.6], "ωB97M-V": [6.9, 9.1, 10.6], "spread": [2.9, 2.4, 2.0]}}}, "fastest_reaction_by_r²SCAN+rVV10_at_250_C": {"equation": "O–H* + SiMe₃(NMe₂) → O–SiMe₃* + HNMe₂", "doubts": ["Some of these results are doubtful; see the notes after them."], "sort": "exchange of its NMe₂ with the face's O–H", "lengths_at_its_top_Å": {"O–H, parting": 2.16, "H–N, forming": 1.02, "Si–O, forming": 1.93}, "reaction_energy_with_the_by_product_in_the_gas_eV": {"r²SCAN+rVV10": -0.99, "rev-vdW-DF2": -0.92, "optB88-vdW": -1.02, "HSE06-D3(BJ)": -1.01, "ωB97M-V": -1.0, "spread": "0.10 eV (10%)"}, "desorption_barrier_of_the_by_product_eV": {"r²SCAN+rVV10": 0.51, "rev-vdW-DF2": 0.47, "optB88-vdW": 0.66, "HSE06-D3(BJ)": 0.54, "ωB97M-V": 0.54, "spread": "0.19 eV (37%)"}, "vibrations": "calculated", "log10_prefactor_per_second_at_250_C": 12.1, "notes_on_the_results": {"doubts": ["An approximate top stands in for its transition state, so its rate is rough.", "Its top is a saddle that a separate search of ours found, and wasn't converged again here."]}}}}, "inhibitor_layers": {"W(110)": {"form": "a layer of SiC₅H₁₄N from SiMe₃(NMe₂), held by C–W and N–W bonds (SiMe₃(NMe₂) → SiC₅H₁₄N* + ½ H₂)", "molecules_in_the_cell": 3, "molecules_per_nm2": 2.0, "height_Å": 5.4, "bonds_to_the_face": {"Si–W": {"for_each_molecule": 0.3, "mean_Å": 3.18}, "C–W": {"for_each_molecule": 2.3, "mean_Å": 2.36}, "N–W": {"for_each_molecule": 1.0, "mean_Å": 2.4}}, "share_of_the_face_hidden_from_above": 0.84, "widest_opening_from_above_Å": 1.4, "widest_opening_with_one_missing_Å": 7.0, "energy_of_adding_the_first_eV": {"r²SCAN+rVV10": -1.63, "rev-vdW-DF2": -1.39, "optB88-vdW": -1.34, "spread": "0.29 eV (18%)"}, "loss_by_heat": {"equation": "C₅H₁₄NSi* → CH₂* + C₄H₁₂NSi*", "doubts": ["Only the scission of one of each molecule's Si–C bonds was searched. Its other bonds may part far sooner.", "Some of these results are doubtful; see the notes after them."], "vibrations": "calculated and estimated", "log10_rate_of_crossing_its_top_per_molecule_per_second": {"r²SCAN+rVV10": [10.7, 11.0, 11.3], "rev-vdW-DF2": [10.5, 10.9, 11.1], "optB88-vdW": [9.7, 10.2, 10.6], "spread": [1.0, 0.8, 0.7]}, "notes_on_the_results": {"doubts": ["By r²SCAN+rVV10 at 250 °C its product mostly falls back, so its rate of crossing is an upper limit on its decomposing by this path.", "In C₅H₁₄NSi* → CH₂* + C₄H₁₂NSi* nothing was followed to the gas. Its products lie where the path ended, which may be far above their lowest places. So the molecule may decompose nearly as fast as it crosses that top."]}}, "loss_by_H₂O": {"equation": "C₅H₁₄NSi* + H₂O → SiMe₃(NMe₂) + OH*", "doubts": ["Some of these results are doubtful; see the notes after them."], "reaction_energy_with_the_by_product_in_the_gas_eV": {"r²SCAN+rVV10": 0.43, "rev-vdW-DF2": 0.32, "optB88-vdW": 0.3, "spread": "0.13 eV (30%)"}, "the_same_with_the_product_settled_to_a_lower_form_which_the_rates_do_not_use_eV": {"r²SCAN+rVV10": 0.1, "rev-vdW-DF2": 0.02, "optB88-vdW": 0.02, "spread": "0.08 eV (80%)"}, "vibrations": "calculated", "log10_rate_per_molecule_per_second": {"r²SCAN+rVV10": [-1.4, -0.8, -0.4], "rev-vdW-DF2": [-1.6, -1.0, -0.5], "optB88-vdW": [-0.6, -0.1, 0.2], "spread": [1.0, 0.9, 0.7]}, "notes_on_the_results": {"doubts": ["The layer is crowded, in that its weakest molecule gains 0.3 eV less than a lone one in r²SCAN+rVV10. Any one molecule's loss can relieve that, so a fast loss may only thin the layer."]}}}, "SiO₂": {"form": "a layer of SiC₃H₉ from SiMe₃(NMe₂), held by Si–O bonds, in place of some of the face's H (SiMe₃(NMe₂) + H* → SiC₃H₉* + C₂H₇N)", "molecules_in_the_cell": 4, "molecules_per_nm2": 2.8, "height_Å": 3.1, "bonds_to_the_face": {"Si–O": {"for_each_molecule": 1.0, "mean_Å": 1.67}}, "share_of_the_face_hidden_from_above": 0.79, "widest_opening_from_above_Å": 3.2, "widest_opening_with_one_missing_Å": 5.1, "face's_protons_left_in_the_cell": {"O–H": 2}, "energy_of_adding_the_first_eV": {"r²SCAN+rVV10": -1.06, "rev-vdW-DF2": -0.97, "optB88-vdW": -1.11, "HSE06-D3(BJ)": -1.12, "ωB97M-V": -1.06, "spread": "0.15 eV (14%)"}, "loss_by_heat": {"equation": "C₃H₉OSi* + H* → C₃H₁₀OSi", "doubts": ["Some of these results are doubtful; see the notes after them."], "reaction_energy_with_the_by_product_in_the_gas_eV": {"r²SCAN+rVV10": 2.16, "rev-vdW-DF2": 1.95, "optB88-vdW": 2.21, "HSE06-D3(BJ)": 2.31, "ωB97M-V": 2.17, "spread": "0.36 eV (17%)"}, "vibrations": "calculated and estimated", "log10_rate_per_molecule_per_second": {"r²SCAN+rVV10": [-5.6, -1.4, 1.1], "rev-vdW-DF2": [-3.7, -0.4, 1.9], "optB88-vdW": [-6.0, -1.5, 1.2], "HSE06-D3(BJ)": [-7.2, -2.5, 0.2], "ωB97M-V": [-5.7, -1.7, 0.8], "spread": [3.5, 2.1, 1.7]}, "notes_on_the_results": {"doubts": ["Its top has no imaginary vibration among the atoms that were moved, so it's very flat, or needs more of the face to move.", "A path with a saddle 0.28 eV lower was passed over, for its poorer product or its other stages.", "The step C₃H₉OSi* + H* → C₃H₁₀OSi uses up a cell's 2 remaining acidic H, so by itself it can take at most 2 of its 4 molecules, and only thins the layer.", "The layer is crowded, in that its weakest molecule gains 0.4 eV less than a lone one in r²SCAN+rVV10. Any one molecule's loss can relieve that, so a fast loss may only thin the layer."]}}, "loss_by_H₂O": {"equation": "C₃H₉Si* + H₂O → C₃H₁₀OSi + H*", "doubts": ["Some of these results are doubtful; see the notes after them."], "reaction_energy_with_the_by_product_in_the_gas_eV": {"rev-vdW-DF2": 0.29, "optB88-vdW": 0.51, "HSE06-D3(BJ)": 0.46, "ωB97M-V": 0.45}, "vibrations": "calculated", "log10_rate_per_molecule_per_second": {"rev-vdW-DF2": [-12.5, -9.8], "HSE06-D3(BJ)": [-14.0, -11.0, -9.0], "ωB97M-V": [-13.4, -10.5, -8.6]}, "notes_on_the_results": {"doubts": ["The layer is crowded, in that its weakest molecule gains 0.4 eV less than a lone one in r²SCAN+rVV10. Any one molecule's loss can relieve that, so a fast loss may only thin the layer."]}}}}, "precursor_on_a_layer_with_one_molecule_missing": {"W(110)": {"note": "These take the layer as given, though r²SCAN+rVV10 doesn't show it to stay at 150 or 250 or 350 °C.", "cell": "1.48 nm², with 126 atoms in the slab and its layer, 2×2 k-points and a cutoff of 510 eV", "not_searched": ["No further reaction was searched, since in the learned potential the precursor reacts freely with the face itself."], "whole_molecule": {"held_by": "bonding of its Si to the face's W, bonding of its H to the face's W and bonding of its N to the face's W", "shortest_distances_Å": {"its H to the face's W": 1.82, "its Si to the face's W": 2.49}, "height_of_its_Si_above_the_undisturbed_layer's_highest_heavy_atom_Å": -2.7, "bader_charge_of_the_bound_molecule_e": -0.73, "binding_energy_eV": {"r²SCAN+rVV10": -3.65, "rev-vdW-DF2": -3.18, "optB88-vdW": -3.23, "spread": "0.47 eV (13%)"}, "vibrations": "estimated", "desorption": {"log10_prefactor_per_second_at_250_C": 20.2, "log10_rate_constant_per_second": {"r²SCAN+rVV10": [-22.5, -14.3, -8.8], "rev-vdW-DF2": [-16.9, -9.8, -5.0], "optB88-vdW": [-17.5, -10.2, -5.4], "spread": [5.6, 4.5, 3.8]}}}, "fastest_reaction_by_r²SCAN+rVV10_at_250_C": {"equation": "SiH₂(NEt₂)₂ → SiH(NEt₂)₂* + H*", "doubts": ["Some of these results are doubtful; see the notes after them."], "sort": "scission of its Si–H bond", "lengths_at_its_top_Å": {"Si–H, parting": 2.01}, "vibrations": "estimated", "log10_prefactor_per_second_at_250_C": 12.7, "notes_on_the_results": {"doubts": ["By r²SCAN+rVV10 at 250 °C its H could return within a second, so its rate holds only if that H is carried off."]}}, "other_reactions": [{"equation": "SiH₂(NEt₂)₂ → its products* (Si–H parted)", "doubts": ["Some of these results are doubtful; see the notes after them."], "notes_on_the_results": {"doubts": ["No barrier was found.", "At 250 °C its product mostly falls back.", "That nothing hinders its way from the gas is the learned potential's finding alone."]}}]}, "SiO₂": {"note": "These take the layer as given, though r²SCAN+rVV10 doesn't show it to stay at 350 °C.", "cell": "1.45 nm², with 137 atoms in the slab and its layer, 1×1 k-points and a cutoff of 540 eV", "not_searched": ["The clean face's reaction O–H* + SiH₂(NEt₂)₂ → O–SiH(NEt₂)₂* + H₂ wasn't searched here."], "whole_molecule": {"held_by": "no bond or hydrogen bond, going by distances", "shortest_distances_Å": {"its H to an inhibitor's H": 2.19}, "height_of_its_Si_above_the_undisturbed_layer's_highest_heavy_atom_Å": 1.9, "bader_charge_of_the_bound_molecule_e": 0.0, "binding_energy_eV": {"r²SCAN+rVV10": -0.72, "rev-vdW-DF2": -0.64, "optB88-vdW": -1.01, "HSE06-D3(BJ)": -0.75, "ωB97M-V": -0.82, "spread": "0.37 eV (51%)"}, "vibrations": "estimated", "desorption": {"log10_rate_constant_per_second": {"r²SCAN+rVV10": [11.7, "at once", "at once"], "rev-vdW-DF2": [12.6, "at once", "at once"], "optB88-vdW": [8.2, 10.3, 11.6], "HSE06-D3(BJ)": [11.3, 12.8, "at once"], "ωB97M-V": [10.5, 12.1, "at once"], "spread": [4.4, null, null]}}}, "fastest_reaction_by_r²SCAN+rVV10_at_250_C": {"equation": "O–H* + SiH₂(NEt₂)₂ → O–SiH₂(NEt₂)* + HNEt₂", "sort": "exchange of its NEt₂ with the face's O–H", "lengths_at_its_top_Å": {"O–H, parting": 1.51, "H–N, forming": 1.09, "Si–O, forming": 2.48}, "reaction_energy_with_the_by_product_in_the_gas_eV": {"r²SCAN+rVV10": -0.65, "rev-vdW-DF2": -0.54, "optB88-vdW": -0.75, "HSE06-D3(BJ)": -0.68, "ωB97M-V": -0.71, "spread": "0.21 eV (32%)"}, "desorption_barrier_of_the_by_product_eV": {"r²SCAN+rVV10": 0.4, "rev-vdW-DF2": 0.37, "optB88-vdW": 0.57, "HSE06-D3(BJ)": 0.41, "ωB97M-V": 0.49, "spread": "0.20 eV (50%)"}, "vibrations": "calculated and estimated", "log10_prefactor_per_second_at_250_C": 11.2}}}, "comparison": {"about": "These are calculated steps on ideal slabs, and no forecast of whether or where a film grows, even where the methods agree. A rule that we built on such steps called 22 of 50 published cases of selective deposition rightly (44%), where always saying “no selectivity” gets 25. What follows comes from the same states as the rates above. The precursor's uptake is how often an empty site gains it for at least a second. Where the bound molecule stays that long, every collision is assumed to count, less any that a calculated saddle before that state turns back. Otherwise it's the collisions times the chance of its likeliest reaction that leaves its central atom there. It has a range where a product can fall back or carry that atom off, or where the whole molecule, if it ignored its neighbours, would fill most sites but leaves within a second, as the further step that uses that state up takes a second or no time. Where r²SCAN+rVV10 has a by-product leave within that second, its calculated exit is the further step, and gives no range. By our own criterion the inhibitor stays where a lone molecule takes the layer's form within 100 s at 100 Pa, and then can't return to the gas within a second. A form that loses an H to a metal, or an acidic one to a bare metallic nitride's N or a metal's adsorbed O (whose hop to the metal is assumed), stays instead unless it's over 0.2 eV uphill in free energy, with that H adsorbed or gone as H₂ at 0.1 Pa, and always where we lack the H's energy. The layer is then taken to be complete, unless heat removes one of its molecules, or takes one over the top of a scission on a metal (other than a β hydrogen's), within a second, which may only thin it, and the precursor then has no rate. Nor has it where a form that wouldn't last crosses such a top, or loses one of two fragments other than H, sooner than it returns to the gas. Otherwise, where no form stays the surface is taken to be clean, though a few molecules may still break there, and where only another form does, whose layer wasn't calculated, the precursor has no rate. A layer is full by our own cut-off on what a further molecule gains, and a missing molecule's site is as it was before the inhibitor came. Further bonds, cross-links and reactions of a molecule's leftover ligands are left out, and only a few sorts of loss were searched. A form that has given off a by-product is assumed not to return, though on a hydroxylated oxide it might, by taking a neighbouring OH's proton.", "the_inhibitor's_fate": {"W(110)": {"note": "These leave out a possible way of decomposing, which wasn't searched.", "r²SCAN+rVV10": ["thins or decomposes", "thins or decomposes", "thins or decomposes"], "rev-vdW-DF2": ["thins or decomposes", "thins or decomposes", "thins or decomposes"], "optB88-vdW": ["thins or decomposes", "thins or decomposes", "thins or decomposes"]}, "SiO₂": {"r²SCAN+rVV10": ["stays", "stays", "is thinned by heat"], "rev-vdW-DF2": ["stays", "stays", "is thinned by heat"], "optB88-vdW": ["stays", "stays", "is thinned by heat"], "HSE06-D3(BJ)": ["stays", "stays", "is thinned by heat"], "ωB97M-V": ["stays", "stays", "is thinned by heat"]}}, "log10_of_the_precursor's_uptake_on_W(110)_over_that_on_SiO₂": {"without the inhibitor": {"r²SCAN+rVV10": [0.0, 0.3, 1.4], "rev-vdW-DF2": [0.0, 0.7, 1.9], "optB88-vdW": [0.0, 0.0, 0.2], "spread": [0.0, 0.7, 1.7]}}, "at_250_C": {"the inhibitor": "By r²SCAN+rVV10, on W(110) the inhibitor thins or decomposes, and on SiO₂ it stays. On W(110) heat breaks up a better-held molecule of the layer in very roughly 10^-11 s (C₅H₁₄NSi* → CH₂* + C₄H₁₂NSi*, -0.3 eV), though its fragments may rejoin. What that leaves can differ from the calculated gap. On W(110) H₂O removes a better-held molecule of the layer in about 10^1 s (C₅H₁₄NSi* + H₂O → SiMe₃(NMe₂) + OH*, +0.4 eV), which may only thin it, as it's crowded. What that leaves can differ from the calculated gap. On SiO₂ the inhibitor's own barrier is rough, as its top is no saddle. On SiO₂ heat removes a better-held molecule of the layer in very roughly 10^1 s (C₃H₉OSi* + H* → C₃H₁₀OSi, +2.2 eV), but that uses up the acidic H, and so only thins it. What that leaves can differ from the calculated gap. On SiO₂ one more molecule would still lower the free energy, by about 0.5 eV. On SiO₂ our full layer is denser than most measured trimethylsilyl layers on silica, so a real one may block far less. The film's own surface is like SiO₂, so in this model further doses of the inhibitor would fare on the film as they do there.", "without the inhibitor": "By r²SCAN+rVV10, on W(110) the precursor binds by 4.1 eV and stays, and is assumed to be taken up at every collision, which is an upper limit, as any barrier on its way in is left out. On SiO₂ the precursor is taken up by reacting (O–H* + SiH₂(NEt₂)₂ → O–SiH₂(NEt₂)* + HNEt₂), at very roughly 10^4 s⁻¹. On SiO₂ the top is approximate, so the rate is rough. On SiO₂ part of that reaction's way has no calculated top, so the rate may be too high. Its calculated uptake is within tenfold on the two by all 3 methods. It's over 1 s⁻¹ on both by all 3 methods."}}, "run_times": {"about": "Measured hours of all the calculations that this pair draws on, most of which other records share. A card is a GPU.", "programs": ["dft", "dft", "PET-MAD-S 1.6.0", "simple-dftd3 1.7"], "r²SCAN+rVV10": {"core_hours": 1880.38}, "rev-vdW-DF2": {"core_hours": 155.08}, "optB88-vdW": {"core_hours": 162.5}, "HSE06-D3(BJ)": {"core_hours": 24.15, "card_hours": 0.19}, "ωB97M-V": {"core_hours": 75.47, "card_hours": 0.35}, "searches, and other runs": {"core_hours": 531.98, "card_hours": 0.24}}}